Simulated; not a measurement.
{"film": "Ru", "face": "Ru(10-11)", "precursor": "Ru(C2H5)Cp(CO)2", "co_reactants": ["O2", "H2"], "abbreviations": {"CpH": "cyclopentadiene, C5H6", "Cp": "cyclopentadienyl, C5H5"}, "about": "A calculated cycle of thermal atomic layer deposition (ALD), in growth on one face of the film itself, so it says nothing of nucleation on another material. Its values are calculated, and use a measurement only where they say so. The precursor and the process may never have been tried, and volatility wasn't calculated. * marks an adsorbed species, (g) a gas and (s) a solid. Formulas show which atoms are joined, and no multiple bonds.", "caveat": "In rev-vdW-DF2's tests of this slab with Cl, CO and an adatom, a finer k-mesh than the energies' moved an energy of adsorption by up to 0.02 eV (1.0%), a wider cell (where the site was the same) by 0.008 eV (0.4%), and more held layers by 0.09 eV (4.8%), where the percentages are of those energies' mean size.", "series": ["Thermal ALD on Ru(10-11) with O2 and then H2, in which the metal's precursor changes", "Thermal ALD on Ru(10-11) from Ru(C2H5)Cp(CO)2, in which the co-reactant changes", "Thermal ALD from Ru(C2H5)Cp(CO)2 and O2 and then H2, in which the film or its face changes"], "conditions": "Ru(C2H5)Cp(CO)2 at 10 Pa for 2 s, then O2 at 100 Pa for 10 s, then H2 at 100 Pa for 10 s, each followed by 5 s in vacuum.", "method": {"slab": "The slab was cut from the crystal at rev-vdW-DF2's lattice (a = 2.711, c = 4.276 Å), and is 6.5 Å thick, with its lowest 50% of atoms held. In rev-vdW-DF2 its surface energy is 10% above that of the lowest face that was tried, (0001).", "dft": "Plane-wave PAW DFT in our DFT code. Each adsorbed fragment and each step was calculated alone on a slab about 11 to 14 Å wide. Learned potentials proposed poses and paths, and rev-vdW-DF2 gave the structures and the adsorbates' harmonic vibrations. r²SCAN+rVV10, optB88-vdW and RPBE are single points on those. optB88-vdW is close kin to rev-vdW-DF2, so their agreement shows little. RPBE has no dispersion, and can leave a molecule unbound on those structures, which acts as a false barrier to its landing, so its kinetics means little for bulky precursors.", "network": "The steps were listed by rule: the loss of each ligand, the scissions of small fragments, chosen transfers of H and of ligands, and the ways to volatile products. A step outside that list may be faster. A metal complex or silane that any of our cycles doses is taken only in the pose in which it lands, even where a step makes it on the face. Some have a form that is lower by 0.2 to about 2 eV, so such a step can be far too slow. A larger ligand breaks down only by the one or two routes that a rough search with the learned potential PET-MAD found easiest, and takes H in one order. That choice matters: for one Ru precursor, adding other cycles' carbon fragments cut the growth 7 to 600 times, and the precursor's own deposition thousands of times.", "rates": "Harmonic transition-state theory, on the adsorbates' own modes less a saddle's lowest, with those under 50 cm⁻¹ raised to that, and ideal gases with their full entropy. There's no tunnelling, and equivalent paths count once. Diffusion and a molecule's landing in its adsorbed state are assumed to have no barrier. An atom joins or leaves a solid, with no barrier, as a bare adatom. On a flat face a lone one usually lies well above the solid, so the last ligand may leave more easily at a real step or island. A metal atom can also do so with one of the face's O, as at a kink, and in a further run with one halogen. Either can give etching, which may or may not be real. Where DFT's layers of a compound film's own elements, or of Al or Zn, gather into islands, atoms also pass straight between those and the solids, which can speed etching as well as growth, though a step's values are a lone adatom's. Other atoms first have to leave theirs.", "simulation": "Our own mean-field rate equations, with 15 sites a nm² and nothing fitted to measurements, ran from the clean face for up to 100 cycles. Residues can go on building up for thousands, so even a growth that isn't marked as still changing may later fall, or stop. By-products never return, one with a metal, Si or B but no C or H leaves no faster than its vapour pressure in that functional allows (where it isn't also a reactant, and the calculated solids and 100 Pa of O2 can make it up; RPBE's is often many powers of ten above the others', and can give false etching), and the face keeps its structure. In a cycle, residues stay on top and block the face, and a solid that their chemical potentials favour is only noted. The precursor was also run by itself, on the steps that all its cycles on this face share, and once more with its metal's carbides, nitrides, oxides and phosphides free to grow and one atomic layer of the film within reach. Any carbon of its own can also become graphite, with no barrier, in a third such run, and in no other. In those three its own O, and its N except on a nitride, are crowded as its other fragments are. No other solid has a surface of its own, so the model can miss the growth of an oxide that ends a real window. The cycles ended sooner only where they repeated exactly, or were very slow to integrate. Any others are marked as still changing if their deposit varied by over 5% plus 0.005 atoms a nm² in the last 30, unless they swing. A swing's mean can depend on the time steps. Bare foreign adatoms that are under 1e-20 a site name no solid, unless the face also holds islands of them, or bare carbon chains.", "crowding": "A fragment's binding weakens as in DFT's layers of it, or of one with the same two or more atoms other than H, and steeply beyond the densest, which a small cell can make too sharp for a large ligand. Any other, and NH3, is raised by the layer's spreading pressure times its van der Waals footprint, and if it's volatile by at most its binding. Any attraction in DFT's layers is left out, unless single atoms gather into islands. A gas with a calculated vapour pressure counts as volatile above 1e-4 Pa, a sharp switch that can itself start or stop the growth. Only this cycle's own layers lend their curves, so another cycle on this face may crowd the same fragment differently. A molecule that may lie on top of the layer takes almost no room, so one that evaporates slowly can pile up past a layer. A metal complex's saddle is raised as its reactants are, and any other by the mean of its two sides. There are no hydrogen bonds between unlike species, so NH3 and H2O are hindered too much. In 5678 of our rev-vdW-DF2 calculations of a fragment or a saddle in a layer of another, made after this rule was chosen, the mean rise was 0.52 eV, and 0.80 eV by this rule, whose mean error was 0.50 eV (77% of the rises' mean size). 40% of those layers were of O, CO, Cl or F, and 75% on pure metals. A full layer can jam, since a step's products need their whole size in it, which can give a false lack of growth. Growth can be very sensitive to those sizes: making one residue 7% smaller cut one cycle's a hundredfold, and giving fragments that differ only in H their own sizes, in place of one, moved some onsets by over 200 K, in several functionals alike. The model also assumes that H crowds only H, that bare metal atoms crowd only each other, that a co-reactant's own O, N, halogen, Si, B, Al or Zn species crowd only each other (but for O beside a halide or oxide precursor), and that all the rest crowd each other. In DFT's layers those groups do crowd each other. The assumption stands in for a real layer's defects and for reactions on top of it, so the groups' amounts can add up to more than a real face holds. One further run has a single group. Where a layer was calculated in two cells, and its lone fragment binds more strongly in the wider one than in the narrower, that gain is left out, as is any smaller repulsion. Here an adsorbed metal atom with two or more O and nothing else is crowded as those O are, since by its footprint it would take the place of a layer of O. DFT's few cells of such oxides among O crowd them less than that, so their escape may be underestimated."}, "checks_against_measurements": ["This model missed our pass mark against published processes (70% of each outcome right, and temperatures within 50 K, better than guessing their median and 75% in order). So did an earlier version, whose cases guided its changes. It ran at its own doses, on flat faces, and is fitted to no case, but wasn't built blind to any. Growth counted, self-limited or not, at any temperature that the paper tried, unless one foreign solid stayed favoured. The figures are rev-vdW-DF2's. Its new cases are too few for a pass. Of 6 processes that grew the metal, it grew it in 3, but all of those are just old cases with one more dose. In 6 that grew an oxide or a nitride, it grew no metal, but nothing else either. For 7 precursors, its temperatures of decomposition were a mean 219 K from the published ones (42% of the absolute temperature; +162 K with its sign), or 120 K (23%; +40 K) if their carbon can become graphite, against 85 K for guessing their median. Many of the published ones are only upper bounds, and one is disputed. On the old cases, which are no test of the changes, it grew the metal in 19 of the 24 that did (RPBE in 4, and rev-vdW-DF2 in 2 if every adsorbate crowds every other), and wrongly in 3 of the 11 that didn't. It was off by 78 K (16%; +58 K) in 18 lowest reported temperatures of growth, against 47 K for guessing, and by 267 K (50%; +255 K) in 8 of decomposition, or 126 K (24%; +37 K) with graphite, against 86 K. Temperatures outside 50 to 650 °C count as those ends, and without graphite 9 of the 15 precursors didn't decompose below 650 °C. Most of the processes that grew the metal burn the ligands of Ru, Rh or Ir, and none confirms the model's growth from a chloride, or of a silicide or an aluminide.", "The model also missed our pass mark on published processes for Co, Cu, Ni, Pt, W and four nitrides, with no silicide or aluminide among them. They were listed beforehand, but the model was then changed after runs on closely related cycles, and a few weren't calculated. In rev-vdW-DF2 it grew the metal in 13 of 15 that did (7 if every adsorbate crowds every other, and 4 in RPBE), though two of those were only a Cu precursor's own decomposition. The count stayed at 13 until more of nitrogen's steps were added, which made it 14, but that came after these results had been seen, so the gain is no test. It grew the metal in just 2 of 12 more that had been set aside as poorer tests. It grew a conducting nitride in 2 of 10 that did, and only from 450 °C. Of 28 that gave an oxide, another nitride or nothing, it wrongly grew the conductor in 11 (4 with that crowding), and nothing in 14. With O₂ or O₃ as the only co-reactant, all 12 processes of Co, Cu, Ni and W really gave oxides, but it gave the metal in 7. It was off by a mean 122 K (23% of the absolute temperature; +89 K with its sign) in 11 lowest reported temperatures of growth, most of all on the nitrides, against 79 K for guessing their median. In 11 temperatures of decomposition, many only bounds and none on Cu or Ni, it was off by 264 K (51%; +264 K), or 135 K (26%; +84 K) with graphite, against 66 K. Those figures count as 650 °C the 2 that didn't grow below that, and the 7 that didn't decompose (1 with graphite).", "Against the tabulated enthalpies of 26 whole reactions of 12 precursors (halides, carbonyls and RuO₄), for each molecule of precursor, the mean absolute error was 1.57 eV (47% of the mean size) in rev-vdW-DF2, 1.59 (47%) in r²SCAN+rVV10, 1.94 (57%) in optB88-vdW and 1.76 (52%) in RPBE. Every one was too far uphill in every method, so the methods' spread doesn't show this error. VASP repeated three of them in all but RPBE, and was a further 0.05 to 0.36 eV uphill (2% to 13% of the error). In rev-vdW-DF2, 93 differences between them of over 0.3 eV (5.1 on average) were 15% off, and 95% had the right sign. So rev-vdW-DF2 missed our pass mark (0.5 eV and 15%). For 3 that burn two precursors' ligands, the mean absolute error was 5.53 eV (8.9% of the mean size) in rev-vdW-DF2, 4.46 (7.1%) in r²SCAN+rVV10, 5.67 (9.1%) in optB88-vdW and 4.88 (7.8%) in RPBE. So rev-vdW-DF2 missed our pass mark (the same).", "Against 15 barriers of small molecules on Ru, Rh, Ir and NiAl, derived from measurements (three are those of functionals that match molecular beams, one of them RPBE), the mean absolute error was 0.41 eV (46% of the mean size) in rev-vdW-DF2, 0.50 (55%) in r²SCAN+rVV10, 0.35 (39%) in optB88-vdW and 0.16 (18%) in RPBE. On average rev-vdW-DF2 put the 7 from the gas 0.56 eV (77%) too low, the 5 splittings on the surface 0.29 eV (31%) too low and the 3 recombinations 0.28 eV (22%) too high. In rev-vdW-DF2, 29 differences between them of over 0.2 eV (0.87 on average) were 58% off, and 86% had the right sign. So rev-vdW-DF2 missed our pass mark (0.2 eV and 25%, with differences under 50% off and 85% right in sign). RPBE met it. Trends between faces are barely tested. No measured case had a halogen, a precursor or a large ligand, or was on Mo or a silicide.", "Against 9 binding energies of H, O and small molecules on Ru, Rh and Ir, derived from measurements, the mean absolute error was 0.33 eV (29% of the mean size) in rev-vdW-DF2, 0.49 (43%) in r²SCAN+rVV10, 0.33 (29%) in optB88-vdW and 0.29 (25%) in RPBE. In rev-vdW-DF2, all of them were too strong. RPBE's error is mostly that of NH₃ and two alkanes, which it binds too weakly or not at all. In rev-vdW-DF2, 7 differences between them of over 0.2 eV (0.61 on average) were 25% off, and 100% had the right sign. So rev-vdW-DF2 missed our pass mark (0.2 eV and 25%, with differences under 50% off and 85% right in sign). Trends between faces are barely tested. No measured case had a halogen, a precursor or a large ligand, or was on Mo or a compound."], "this_network": {"fragments": 94, "steps": {"with a saddle": 169, "with no saddle on their lowest proposed path": 2, "with an estimated top": 5}, "layers": 13}, "how_steps_are_given": "Each functional's list is the reaction energy and the barrier (electronic, in eV), and log10 of the rate constant per second at 200, 300 and 400 °C. All are for the bare face, and count from reactants that lie apart, so crowding changes them. A rate is the constant times each reactant's coverage, and a landing's is for one site at its dose's pressure. The bonds and the prefactor are rev-vdW-DF2's, and the prefactor goes with the electronic barrier at 300 °C. The lists of fastest steps rank only scissions, chosen transfers and desorption, and not additions or most other reverse steps, which may be faster.", "cycle": {"simulation": "rev-vdW-DF2's at 300 °C", "outcome": "self-limited growth", "its last cycle's balance for each Ru atom, to two figures, without traces but with side reactions, which an endless supply of gas can make huge": "Ru(C2H5)Cp(CO)2(g) + 0.96 H2(g) + 8.1 O2(g) → Ru(s) + 0.62 C2H4(g) + 5.7 CO2(g) + 2 CO(g) + 4.7 H2O(g)", "route": "One closed route along that cycle's net flows, for one unit of Ru. Others run beside it, so its net reaction needn't be the balance. On balance this route takes up no H2.", "net": {"reaction": "Ru(C2H5)Cp(CO)2(g) + 19/2 O2(g) → Ru(s) + 7 CO2(g) + 2 CO(g) + 5 H2O(g)", "electronic energy, and free energy at 200, 300 and 400 °C with each gas at 1 bar, in eV": {"rev-vdW-DF2": [-37.89, -39.92, -40.37, -40.82], "r²SCAN+rVV10": [-37.32, -39.35, -39.8, -40.25], "optB88-vdW": [-37.9, -39.92, -40.37, -40.82], "RPBE": [-37.39, -39.42, -39.87, -40.31]}, "agreement": "The functionals agree on the sign at 300 °C, where they differ by up to 0.57 eV, or 1% of its mean size.", "by_other_methods": {"about": "Enthalpy at 298 K, partly from measurement. The gases and the solid's free atoms are in each method, in Gaussians, with rev-vdW-DF2's vibrations. The atoms condense by their elements' measured enthalpies of sublimation (CRC Handbook, 2000), and a compound forms from its elements in rev-vdW-DF2. It has no spin–orbit coupling, whose lowering of a heavy atom would put deposition further downhill. No rate or simulation uses it. Against the tabulated enthalpies of 12 reductions of gaseous halides and oxides by H₂, the mean absolute error was 0.46 eV (20% of the mean size) in ωB97M-V, 0.55 (23%) in ωB97M(2) and 0.35 (15%) in CCSD(T). So ωB97M-V missed our pass mark (0.5 eV and 15%). On the 26 reactions by which the slabs' methods were checked, the mean absolute error was 0.72 eV (21% of the mean size) in ωB97M-V, 0.85 (25%) in ωB97M(2) and 0.32 (9.4%) in CCSD(T). On the 3 that burn ligands, the mean absolute error was 1.68 eV (2.7% of the mean size) in ωB97M-V, 1.68 (2.7%) in ωB97M(2) and 0.32 (2.1%) in CCSD(T) (on the 1 that gave a value). No scored case had Rh or Ir.", "enthalpy_at_25_°C_eV": {"CCSD(T)": -40.91, "ωB97M-V": -40.61, "ωB97M(2)": -39.98}}}, "doses": [{"dose": "Ru(C2H5)Cp(CO)2", "sum": "Ru(C2H5)Cp(CO)2(g) → Ru(s) + 7/4 CCHCHC* + 2 CO(g) + 13/4 H2(g)", "steps": [{"step": "Ru(C2H5)Cp(CO)2(g) → Ru(C2H5)Cp(CO)2*", "rev-vdW-DF2": [-3.6, 0.0, 3.7, 3.7, 3.6], "r²SCAN+rVV10": [-4.15, 0.0, 3.7, 3.7, 3.6], "optB88-vdW": [-3.28, 0.0, 3.7, 3.7, 3.6], "RPBE": [-0.73, 0.0, 3.7, 3.5, 2.5]}, {"step": "Ru(C2H5)Cp(CO)2* → Ru(cyclo[CCHCHCHCH])(C2H5)(CO)2* + H*", "rev-vdW-DF2": [-1.54, 0.13, 13.0, 13.1, 13.1], "r²SCAN+rVV10": [-1.69, 0.07, 13.0, 13.1, 13.1], "optB88-vdW": [-1.5, 0.23, 12.3, 12.5, 12.6], "RPBE": [-1.41, 0.28, 11.7, 12.0, 12.2], "bonds_at_the_saddle": "C–H 1.54 Å", "log10_prefactor": 14.3}, {"step": "Ru(cyclo[CCHCHCHCH])(C2H5)(CO)2* → Ru(C2H5)(CO)2* + cyclo[CCHCHCHCH]*", "rev-vdW-DF2": [0.03, 0.88, 5.0, 6.6, 7.8], "r²SCAN+rVV10": [-0.05, 0.95, 4.2, 6.0, 7.2], "optB88-vdW": [0.13, 0.83, 5.5, 7.1, 8.2], "RPBE": [0.0, 0.63, 7.6, 8.8, 9.6], "bonds_at_the_saddle": "Ru–C 3.21 Å", "log10_prefactor": 14.3}, {"step": "Ru(C2H5)(CO)2* → Ru(C2H5)(CO)* + CO*", "rev-vdW-DF2": [-0.13, 0.09, 11.9, 12.0, 12.2], "r²SCAN+rVV10": [-0.07, 0.12, 11.6, 11.8, 11.9], "optB88-vdW": [-0.09, 0.07, 12.2, 12.3, 12.4], "RPBE": [-0.21, 0.01, 12.8, 12.8, 12.8], "bonds_at_the_saddle": "Ru–C 2.79 Å", "log10_prefactor": 12.9}, {"step": "cyclo[CCHCHCHCH]* → CHCHCHCCH*", "rev-vdW-DF2": [-0.46, 0.46, 8.4, 9.3, 9.8], "r²SCAN+rVV10": [-0.54, 0.48, 8.2, 9.1, 9.7], "optB88-vdW": [-0.4, 0.49, 8.1, 9.0, 9.6], "RPBE": [-0.42, 0.47, 8.4, 9.2, 9.8], "bonds_at_the_saddle": "C–C 1.89 Å", "log10_prefactor": 13.3}, {"step": "Ru(C2H5)(CO)* → Ru(C2H5)* + CO*", "rev-vdW-DF2": [-0.28, 0.07, 12.1, 12.3, 12.5], "r²SCAN+rVV10": [-0.21, 0.11, 11.7, 11.9, 12.1], "optB88-vdW": [-0.36, 0.0, 13.0, 13.1, 13.1], "RPBE": [-0.51, 0.0, 13.0, 13.1, 13.1], "bonds_at_the_saddle": "Ru–C 2.53 Å", "log10_prefactor": 12.9}, {"step": "CHCHCHCCH* → CHCCHCHC* + H*", "rev-vdW-DF2": [-0.4, 0.37, 10.4, 10.9, 11.3], "r²SCAN+rVV10": [-0.46, 0.38, 10.2, 10.8, 11.2], "optB88-vdW": [-0.36, 0.38, 10.2, 10.8, 11.2], "RPBE": [-0.41, 0.36, 10.4, 11.0, 11.4], "bonds_at_the_saddle": "C–H 1.61 Å", "log10_prefactor": 14.2}, {"step": "CHCCHCHC* → CCHCHC* + CH*", "rev-vdW-DF2": [-1.01, 0.57, 7.2, 8.2, 9.0], "r²SCAN+rVV10": [-1.15, 0.56, 7.3, 8.3, 9.0], "optB88-vdW": [-0.9, 0.65, 6.3, 7.5, 8.3], "RPBE": [-0.92, 0.62, 6.7, 7.8, 8.5], "bonds_at_the_saddle": "C–C 1.89 Å", "log10_prefactor": 13.2}, {"step": "Ru(C2H5)* → Ru(C2H4)* + H*", "rev-vdW-DF2": [-0.32, 0.28, 10.3, 10.7, 10.9], "r²SCAN+rVV10": [-0.42, 0.25, 10.6, 10.9, 11.1], "optB88-vdW": [-0.24, 0.37, 9.3, 9.9, 10.2], "RPBE": [-0.1, 0.43, 8.7, 9.3, 9.8], "bonds_at_the_saddle": "C–H 1.56 Å", "log10_prefactor": 13.1}, {"step": "Ru(C2H4)* → Ru* + C2H4*", "note": "Its top is the highest of several saddles.", "rev-vdW-DF2": [-0.1, 0.36, 8.7, 9.3, 9.7], "r²SCAN+rVV10": [-0.11, 0.33, 9.1, 9.5, 9.9], "optB88-vdW": [-0.01, 0.44, 7.9, 8.6, 9.0], "RPBE": [0.25, 0.7, 5.1, 6.3, 7.1], "bonds_at_the_saddle": "Ru–C 2.23 Å", "log10_prefactor": 12.4}, {"step": "C2H4* → CH2CH* + H*", "rev-vdW-DF2": [-0.28, 0.34, 10.5, 10.9, 11.2], "r²SCAN+rVV10": [-0.34, 0.35, 10.5, 10.9, 11.2], "optB88-vdW": [-0.21, 0.41, 9.8, 10.3, 10.7], "RPBE": [-0.24, 0.42, 9.7, 10.3, 10.7], "bonds_at_the_saddle": "C–H 1.53 Å", "log10_prefactor": 13.9}, {"step": "CH2CH* → C2H2* + H*", "rev-vdW-DF2": [-0.68, 0.08, 13.0, 13.1, 13.1], "r²SCAN+rVV10": [-0.77, 0.1, 12.9, 12.9, 12.9], "optB88-vdW": [-0.56, 0.11, 12.8, 12.9, 12.9], "RPBE": [-0.54, 0.19, 11.9, 12.1, 12.3], "bonds_at_the_saddle": "C–H 1.52 Å", "log10_prefactor": 13.8}, {"step": "C2H2* → CHC* + H*", "rev-vdW-DF2": [-0.27, 0.56, 8.4, 9.3, 9.9], "r²SCAN+rVV10": [-0.35, 0.57, 8.3, 9.2, 9.8], "optB88-vdW": [-0.2, 0.58, 8.3, 9.2, 9.8], "RPBE": [-0.2, 0.61, 7.9, 8.9, 9.6], "bonds_at_the_saddle": "C–H 1.49 Å", "log10_prefactor": 14.2}, {"step": "CO* → CO(g)", "times": "2", "rev-vdW-DF2": [2.19, 2.19, -6.9, -2.9, -0.2], "r²SCAN+rVV10": [2.37, 2.37, -8.8, -4.5, -1.5], "optB88-vdW": [2.07, 2.07, -5.6, -1.8, 0.7], "RPBE": [1.63, 1.63, -0.9, 2.0, 4.0], "log10_prefactor": 16.3}, {"step": "CH* → C* + H*", "times": "1/2", "rev-vdW-DF2": [-0.12, 0.9, 5.1, 6.6, 7.6], "r²SCAN+rVV10": [-0.23, 0.88, 5.3, 6.8, 7.8], "optB88-vdW": [-0.03, 1.01, 4.0, 5.7, 6.8], "RPBE": [-0.03, 0.97, 4.4, 6.0, 7.1], "bonds_at_the_saddle": "C–H 1.47 Å", "log10_prefactor": 14.5}, {"step": "CH* + C* → CHC*", "times": "1/2", "rev-vdW-DF2": [1.05, 1.58, -3.8, -0.8, 1.3], "r²SCAN+rVV10": [1.2, 1.72, -5.2, -2.0, 0.2], "optB88-vdW": [0.97, 1.55, -3.5, -0.6, 1.4], "RPBE": [0.96, 1.52, -3.1, -0.3, 1.7], "bonds_at_the_saddle": "C–C 1.92 Å", "log10_prefactor": 13.1}, {"step": "2 CHC* → CCHCHC*", "times": "3/4", "rev-vdW-DF2": [-0.2, 1.27, -0.8, 1.6, 3.3], "r²SCAN+rVV10": [-0.11, 1.41, -2.3, 0.4, 2.2], "optB88-vdW": [-0.28, 1.22, -0.3, 2.0, 3.6], "RPBE": [-0.21, 1.32, -1.3, 1.1, 2.9], "bonds_at_the_saddle": "C–C 2.02 Å", "log10_prefactor": 12.8}, {"step": "2 H* → H2*, with no saddle by assumption", "times": "13/4", "note": "Many starts of H2* fell apart as they relaxed on the learned potential PET-MAD, so the simulation lets it split and rejoin with no saddle, beside any path that has one. DFT didn't test that.", "reaction_energy_eV": {"rev-vdW-DF2": 0.81, "r²SCAN+rVV10": 0.92, "optB88-vdW": 0.74, "RPBE": 0.74}}, {"step": "H2* → H2(g)", "times": "13/4", "rev-vdW-DF2": [0.53, 0.53, 9.0, 9.9, 10.5], "r²SCAN+rVV10": [0.68, 0.68, 7.4, 8.6, 9.4], "optB88-vdW": [0.47, 0.47, 9.6, 10.4, 10.9], "RPBE": [0.32, 0.32, 11.3, 11.8, 12.1], "log10_prefactor": 14.6}, {"step": "Ru* → Ru(s)", "reaction_energy_eV": {"rev-vdW-DF2": -0.82, "r²SCAN+rVV10": -0.86, "optB88-vdW": -0.75, "RPBE": -0.7}}]}, {"dose": "O2", "sum": "7/4 CCHCHC* + 19/2 O2(g) → 7 CO2(g) + 7/4 H2O(g) + 13/4 O*", "steps": [{"step": "CCHCHC* → 2 CHC*", "times": "7/4", "rev-vdW-DF2": [0.2, 1.47, -1.1, 1.5, 3.4], "r²SCAN+rVV10": [0.11, 1.52, -1.6, 1.1, 3.0], "optB88-vdW": [0.28, 1.5, -1.4, 1.2, 3.1], "RPBE": [0.21, 1.53, -1.7, 1.0, 2.9], "bonds_at_the_saddle": "C–C 2.02 Å", "log10_prefactor": 14.5}, {"step": "O2(g) → O2*", "times": "19/2", "rev-vdW-DF2": [-2.42, 0.0, 5.2, 5.1, 5.1], "r²SCAN+rVV10": [-2.37, 0.0, 5.2, 5.1, 5.1], "optB88-vdW": [-2.47, 0.0, 5.2, 5.1, 5.1], "RPBE": [-1.76, 0.0, 5.2, 5.1, 5.1]}, {"step": "O2* → 2 O*, with no saddle by assumption", "times": "19/2", "note": "Many starts of O2* fell apart as they relaxed on the learned potential PET-MAD, so the simulation lets it split and rejoin with no saddle, beside any path that has one. DFT didn't test that.", "reaction_energy_eV": {"rev-vdW-DF2": -3.86, "r²SCAN+rVV10": -4.11, "optB88-vdW": -3.81, "RPBE": -3.61}}, {"step": "CHC* + O* → CHCO*", "times": "7/2", "rev-vdW-DF2": [0.94, 1.72, -5.5, -2.3, -0.1], "r²SCAN+rVV10": [0.98, 1.86, -7.0, -3.6, -1.1], "optB88-vdW": [0.91, 1.64, -4.6, -1.6, 0.6], "RPBE": [0.93, 1.72, -5.6, -2.4, -0.1], "bonds_at_the_saddle": "C–O 1.89 Å", "log10_prefactor": 12.8}, {"step": "CHCO* → CO* + CH*", "times": "7/2", "rev-vdW-DF2": [0.44, 8.9, 9.8, 10.3], "r²SCAN+rVV10": [-1.23, 0.53, 8.0, 9.0, 9.6], "optB88-vdW": [-1.2, 0.41, 9.2, 10.0, 10.5], "RPBE": [-1.37, 0.18, 11.7, 12.1, 12.3], "bonds_at_the_saddle": "C–C 1.73 Å", "log10_prefactor": 13.6}, {"step": "CH* + O* → HCO*", "times": "7/2", "rev-vdW-DF2": [1.33, 1.9, -7.3, -3.7, -1.2], "r²SCAN+rVV10": [1.44, 2.04, -8.8, -5.0, -2.3], "optB88-vdW": [1.26, 1.81, -6.4, -3.0, -0.6], "RPBE": [1.3, 1.89, -7.3, -3.7, -1.2], "bonds_at_the_saddle": "C–O 1.90 Å", "log10_prefactor": 12.9}, {"step": "HCO* → CO* + H*", "times": "7/2", "rev-vdW-DF2": [-0.67, 0.53, 9.0, 9.8, 10.4], "r²SCAN+rVV10": [-0.71, 0.48, 9.5, 10.3, 10.8], "optB88-vdW": [-0.6, 0.59, 8.3, 9.2, 9.9], "RPBE": [-0.81, 0.52, 9.1, 9.9, 10.5], "bonds_at_the_saddle": "C–H 1.49 Å", "log10_prefactor": 14.5}, {"step": "CO* + O* → CO2*", "times": "7", "rev-vdW-DF2": [1.28, 1.52, -3.3, -0.5, 1.5], "r²SCAN+rVV10": [1.24, 1.58, -4.0, -1.0, 1.0], "optB88-vdW": [1.27, 1.46, -2.7, 0.1, 2.0], "RPBE": [1.4, 1.51, -3.2, -0.4, 1.6], "bonds_at_the_saddle": "C–O 1.68 Å", "log10_prefactor": 12.9}, {"step": "CO2* → CO2(g)", "times": "7", "rev-vdW-DF2": [0.86, 0.86, 7.4, 9.0, 10.1], "r²SCAN+rVV10": [1.14, 1.14, 4.4, 6.5, 8.0], "optB88-vdW": [0.79, 0.79, 8.1, 9.6, 10.6], "RPBE": [-0.15, 0.0, 13.0, 13.1, 13.1], "log10_prefactor": 16.5}, {"step": "H* + O* → OH*", "times": "7/2", "rev-vdW-DF2": [0.59, 1.33, -0.3, 2.1, 3.8], "r²SCAN+rVV10": [0.61, 1.43, -1.4, 1.2, 3.0], "optB88-vdW": [0.55, 1.32, -0.2, 2.1, 3.8], "RPBE": [0.6, 1.34, -0.4, 2.0, 3.7], "bonds_at_the_saddle": "O–H 1.35 Å", "log10_prefactor": 13.8}, {"step": "2 OH* → H2O* + O*", "times": "7/4", "rev-vdW-DF2": [0.23, 0.61, 6.4, 7.5, 8.3], "r²SCAN+rVV10": [0.36, 0.72, 5.2, 6.5, 7.4], "optB88-vdW": [0.21, 0.56, 6.9, 7.9, 8.6], "RPBE": [-0.07, 0.46, 8.0, 8.8, 9.4], "bonds_at_the_saddle": "O–H 1.05 Å, H–O 1.48 Å", "log10_prefactor": 12.8}, {"step": "H2O* → H2O(g)", "times": "7/4", "rev-vdW-DF2": [0.65, 0.65, 8.6, 9.6, 10.3], "r²SCAN+rVV10": [0.78, 0.78, 7.3, 8.5, 9.4], "optB88-vdW": [0.66, 0.66, 8.5, 9.6, 10.2], "RPBE": [0.26, 0.26, 12.8, 13.1, 13.1], "log10_prefactor": 15.4}]}, {"dose": "H2", "sum": "13/4 H2(g) + 13/4 O* → 13/4 H2O(g)", "steps": [{"step": "H2(g) → H2*", "times": "13/4", "rev-vdW-DF2": [-0.53, 0.0, 5.8, 5.7, 5.7], "r²SCAN+rVV10": [-0.68, 0.0, 5.8, 5.7, 5.7], "optB88-vdW": [-0.47, 0.0, 5.8, 5.7, 5.7], "RPBE": [-0.32, 0.0, 5.8, 5.7, 5.7]}, {"step": "H2* → 2 H*, with no saddle by assumption", "times": "13/4", "note": "Many starts of H2* fell apart as they relaxed on the learned potential PET-MAD, so the simulation lets it split and rejoin with no saddle, beside any path that has one. DFT didn't test that.", "reaction_energy_eV": {"rev-vdW-DF2": -0.81, "r²SCAN+rVV10": -0.92, "optB88-vdW": -0.74, "RPBE": -0.74}}, {"step": "H* + O* → OH*", "times": "13/2", "values": "as above"}, {"step": "2 OH* → H2O* + O*", "times": "13/4", "values": "as above"}, {"step": "H2O* → H2O(g)", "times": "13/4", "values": "as above"}]}]}, "competing_reactions": {"fastest_steps_of_each_reactant_and_ligand": {"Ru(C2H5)Cp(CO)2*": [{"step": "Ru(C2H5)Cp(CO)2* → Ru(cyclo[CCHCHCHCH])(C2H5)(CO)2* + H*", "values": "as above"}, {"step": "Ru(C2H5)Cp(CO)2* → Ru(C2H5)(CO)2* + (Cp)*", "note": "Its top is the highest of several saddles.", "rev-vdW-DF2": [-1.52, 0.24, 10.7, 11.1, 11.4], "r²SCAN+rVV10": [-1.71, 0.27, 10.5, 11.0, 11.3], "optB88-vdW": [-1.42, 0.24, 10.8, 11.2, 11.5], "RPBE": [-1.45, 0.28, 10.4, 10.9, 11.2], "bonds_at_the_saddle": "Ru–C 2.17 Å", "log10_prefactor": 13.3}, {"step": "Ru(C2H5)Cp(CO)2* → Ru(C2H5)Cp(CO)* + CO*", "rev-vdW-DF2": [0.4, 8.3, 9.1, 9.7], "r²SCAN+rVV10": [-1.3, 0.44, 7.9, 8.8, 9.5], "optB88-vdW": [0.25, 10.0, 10.5, 10.9], "RPBE": [-1.4, 0.18, 10.7, 11.1, 11.4], "bonds_at_the_saddle": "Ru–C 2.17 Å", "log10_prefactor": 12.7}, {"step": "Ru(C2H5)Cp(CO)2* → Ru(C2H5)Cp(CO)2(g)", "rev-vdW-DF2": [3.6, 3.6, -18.7, -11.9, -7.2], "r²SCAN+rVV10": [4.15, 4.15, -24.6, -16.8, -11.3], "optB88-vdW": [3.28, 3.28, -15.4, -9.2, -4.9], "RPBE": [0.73, 0.73, 11.8, 13.1, 13.1], "log10_prefactor": 19.7}], "O2*": [{"step": "O2* → 2 O*", "note": "Its lowest proposed path had no saddle. Any further barrier is the height of a pose on that path over the lowest one.", "rev-vdW-DF2": [-3.86, 0.0, 13.0, 13.1, 13.1], "r²SCAN+rVV10": [-4.11, 0.0, 13.0, 13.1, 13.1], "optB88-vdW": [-3.81, 0.0, 13.0, 13.1, 13.1], "RPBE": [-3.61, 0.0, 13.0, 13.1, 13.1], "log10_prefactor": 13.1}, {"step": "O2* → O2(g)", "rev-vdW-DF2": [2.42, 2.42, -9.1, -4.7, -1.7], "r²SCAN+rVV10": [2.37, 2.37, -8.6, -4.3, -1.3], "optB88-vdW": [2.47, 2.47, -9.6, -5.1, -2.0], "RPBE": [1.76, 1.76, -2.1, 1.1, 3.3], "log10_prefactor": 16.6}], "H2*": [{"step": "H2* → 2 H*", "rev-vdW-DF2": [-0.81, 0.03, 13.0, 13.1, 13.1], "r²SCAN+rVV10": [-0.92, 0.02, 13.0, 13.1, 13.1], "optB88-vdW": [-0.74, 0.05, 12.9, 12.9, 12.9], "RPBE": [-0.74, 0.04, 13.0, 13.0, 13.0], "bonds_at_the_saddle": "H–H 1.07 Å", "log10_prefactor": 13.3}, {"step": "H2* → H2(g)", "values": "as above"}], "C2H5*": [{"step": "C2H5* → C2H4* + H*", "rev-vdW-DF2": [-0.48, 0.23, 11.5, 11.7, 11.9], "r²SCAN+rVV10": [-0.56, 0.21, 11.7, 11.8, 12.0], "optB88-vdW": [-0.41, 0.31, 10.6, 11.0, 11.3], "RPBE": [-0.31, 0.36, 10.1, 10.6, 10.9], "bonds_at_the_saddle": "C–H 1.52 Å", "log10_prefactor": 13.7}, {"step": "C2H5* → CH3CH* + H*", "rev-vdW-DF2": [-0.51, 0.26, 11.4, 11.7, 11.9], "r²SCAN+rVV10": [-0.56, 0.27, 11.3, 11.6, 11.9], "optB88-vdW": [-0.43, 0.32, 10.8, 11.2, 11.5], "RPBE": [-0.5, 0.28, 11.2, 11.5, 11.8], "bonds_at_the_saddle": "C–H 1.56 Å", "log10_prefactor": 14.0}, {"step": "C2H5* → CH2* + CH3*", "rev-vdW-DF2": [-0.52, 0.92, 4.0, 5.6, 6.8], "r²SCAN+rVV10": [-0.63, 0.98, 3.3, 5.1, 6.3], "optB88-vdW": [-0.39, 0.94, 3.8, 5.5, 6.6], "RPBE": [-0.31, 0.97, 3.4, 5.1, 6.4], "bonds_at_the_saddle": "C–C 2.05 Å", "log10_prefactor": 13.7}], "(Cp)*": [{"step": "(Cp)* → cyclo[CCHCHCHCH]* + H*", "rev-vdW-DF2": [0.01, 0.65, 7.5, 8.5, 9.2], "r²SCAN+rVV10": [-0.04, 0.68, 7.2, 8.2, 9.0], "optB88-vdW": [0.06, 0.69, 7.1, 8.1, 8.9], "RPBE": [0.04, 0.68, 7.2, 8.2, 9.0], "bonds_at_the_saddle": "C–H 1.65 Å", "log10_prefactor": 14.2}, {"step": "(Cp)* → CHCHCHCHCH*", "rev-vdW-DF2": [-0.06, 0.56, 7.4, 8.4, 9.1], "r²SCAN+rVV10": [-0.18, 0.58, 7.2, 8.2, 8.9], "optB88-vdW": [0.01, 0.6, 7.0, 8.1, 8.8], "RPBE": [-0.07, 0.58, 7.2, 8.2, 9.0], "bonds_at_the_saddle": "C–C 1.94 Å", "log10_prefactor": 13.3}, {"step": "(Cp)* + O* → cyclo[CCHCHCHCH]* + OH*", "rev-vdW-DF2": [0.6, 1.48, -1.7, 0.9, 2.7], "r²SCAN+rVV10": [0.57, 1.55, -2.4, 0.3, 2.3], "optB88-vdW": [0.61, 1.45, -1.4, 1.2, 3.0], "RPBE": [0.64, 1.44, -1.3, 1.3, 3.1], "bonds_at_the_saddle": "C–H 1.45 Å, H–O 1.19 Å", "log10_prefactor": 13.9}], "CO*": [{"step": "CO* → C* + O*", "rev-vdW-DF2": [-0.78, 1.51, -3.3, -0.5, 1.4], "r²SCAN+rVV10": [-0.95, 1.5, -3.2, -0.5, 1.4], "optB88-vdW": [-0.69, 1.59, -4.1, -1.3, 0.8], "RPBE": [-0.52, 1.73, -5.6, -2.5, -0.3], "bonds_at_the_saddle": "C–O 1.76 Å", "log10_prefactor": 12.7}, {"step": "CO* → CO(g)", "values": "as above"}]}, "the_precursor_alone": {"about": "One dose and purge of the precursor on the clean face at 400 °C, in rev-vdW-DF2's simulation.", "gases_given_off_less_taken_up_per_nm2": {"H2(g)": 7.1, "CO(g)": 6.3, "Ru(C2H5)Cp(CO)2(g)": -3.1, "C2H4(g)": 2.1}, "left_on_each_nm2": {"CCHCHC*": 4.4, "C2*": 0.079}, "one_of_its_routes": "Ru(C2H5)Cp(CO)2(g) → Ru(s) + 5/4 CCHCHC* + C2H4(g) + 2 CO(g) + 7/4 H2(g)", "steps": [{"step": "Ru(C2H5)Cp(CO)2(g) → Ru(C2H5)Cp(CO)2*", "values": "as above"}, {"step": "Ru(C2H5)Cp(CO)2* → Ru(cyclo[CCHCHCHCH])(C2H5)(CO)2* + H*", "values": "as above"}, {"step": "Ru(cyclo[CCHCHCHCH])(C2H5)(CO)2* → Ru(C2H5)(CO)2* + cyclo[CCHCHCHCH]*", "values": "as above"}, {"step": "Ru(C2H5)(CO)2* → Ru(C2H5)(CO)* + CO*", "values": "as above"}, {"step": "cyclo[CCHCHCHCH]* → CHCHCHCCH*", "values": "as above"}, {"step": "Ru(C2H5)(CO)* → Ru(C2H5)* + CO*", "values": "as above"}, {"step": "CHCHCHCCH* → CHCCHCHC* + H*", "values": "as above"}, {"step": "CHCCHCHC* → CCHCHC* + CH*", "values": "as above"}, {"step": "Ru(C2H5)* → Ru(C2H4)* + H*", "values": "as above"}, {"step": "Ru(C2H4)* → Ru* + C2H4*", "values": "as above"}, {"step": "C2H4* → C2H4(g)", "rev-vdW-DF2": [1.64, 1.64, -0.6, 2.4, 4.5], "r²SCAN+rVV10": [1.9, 1.9, -3.4, 0.1, 2.6], "optB88-vdW": [1.51, 1.51, 0.8, 3.6, 5.5], "RPBE": [0.77, 0.77, 8.6, 10.1, 11.0], "log10_prefactor": 16.9}, {"step": "CO* → CO(g)", "times": "2", "values": "as above"}, {"step": "CH* → C* + H*", "times": "1/2", "values": "as above"}, {"step": "CH* + C* → CHC*", "times": "1/2", "values": "as above"}, {"step": "2 CHC* → CCHCHC*", "times": "1/4", "values": "as above"}, {"step": "2 H* → H2*, with no saddle by assumption", "times": "7/4", "values": "as above"}, {"step": "H2* → H2(g)", "times": "7/4", "values": "as above"}, {"step": "Ru* → Ru(s)", "values": "as above"}]}, "by_thermodynamics": {"about": "Each reactant's most favourable overall reaction by itself or with the film, whatever its rate, among the calculated solids and this network's gases, by rev-vdW-DF2's free energy at 300 °C.", "Ru(C2H5)Cp(CO)2": {"reaction": "Ru(C2H5)Cp(CO)2(g) → Ru(s) + 11/2 C(s) + CO2(g) + 5/2 CH4(g)", "electronic energy, and free energy at 200, 300 and 400 °C with each gas at 1 bar, in eV": {"rev-vdW-DF2": [-3.8, -5.16, -5.42, -5.66], "r²SCAN+rVV10": [-3.84, -5.2, -5.46, -5.7], "optB88-vdW": [-3.78, -5.14, -5.4, -5.64], "RPBE": [-3.04, -4.4, -4.66, -4.9]}, "agreement": "The functionals agree on the sign at 300 °C, where they differ by up to 0.80 eV, or 15% of its mean size."}, "O2": {"reaction": "Ru(s) + O2(g) → RuO2(s)", "electronic energy, and free energy at 200, 300 and 400 °C with each gas at 1 bar, in eV": {"rev-vdW-DF2": [-3.52, -2.56, -2.37, -2.18], "r²SCAN+rVV10": [-3.73, -2.77, -2.58, -2.4], "optB88-vdW": [-3.79, -2.83, -2.64, -2.45], "RPBE": [-2.5, -1.54, -1.35, -1.16]}, "agreement": "The functionals agree on the sign at 300 °C, where they differ by up to 1.29 eV, or 58% of its mean size."}, "H2": "none"}, "decomposition_in_the_gas": {"method": "Single points in Gaussian bases in our DFT code, on PBE0-D3(BJ) structures, for the single steps that a search with the learned potential OrbMol-v2 found likeliest. Saddles have transition-state theory's rates, and bonds that break without one a ceiling, from rejoining at every collision. The rates are for 10 Pa of the vapour in 100 Pa of N2, and are forward ones alone, so less is lost where the products rejoin. Surfaces, chains and routes of several steps aren't counted, and can be far faster. Against 5 measured rates of silanes' and aluminium alkyls' eliminations at high pressure, the rates were off by a mean factor of 18.1 in ωB97M-V, 19.8 in PBE0-D3(BJ) and 86.0 in r²SCAN-D4. As free-energy barriers, in ωB97M-V, 8 differences between them of over 0.2 eV (0.68 on average) were 29% off, and 100% had the right sign. So ωB97M-V missed our pass mark (tenfold, with differences under 50% off and 85% right in sign). No transition metal's rate was checked, nor the slowing at low pressure. These rates aren't in the simulation.", "Ru(C2H5)Cp(CO)2": {"fastest_at_400_°C": "Ru(C2H5)Cp(CO)2 → Ru(C2H5)Cp(CO) + CO", "doubts": ["Some of these results are doubtful; see the notes after them."], "log10 of a ceiling on the calculated channels' forward rate per second at 200, 300 and 400 °C": {"ωB97M-V": [3.2, 5.5, 6.3], "PBE0-D3(BJ)": [0.2, 3.3, 5.4], "r²SCAN-D4": [-1.3, 2.2, 4.7], "ωB97M(2)": [2.0, 4.7, 6.1], "CCSD(T)": [2.4, 5.0, 6.2]}, "notes_on_the_results": {"doubts": ["In Ru(C2H5)Cp(CO) a C–H bond fills the empty site, and has to be displaced for the products to rejoin, so the ceiling may be far too high."]}}, "O2": {"fastest_at_400_°C": "O2 → 2 O", "log10 of a ceiling on the calculated channels' forward rate per second at 200, 300 and 400 °C": {"ωB97M-V": [-48.3, -38.7, -32.0], "PBE0-D3(BJ)": [-49.1, -39.4, -32.5], "r²SCAN-D4": [-51.4, -41.2, -34.1], "ωB97M(2)": [-47.9, -38.4, -31.7], "CCSD(T)": [-45.8, -36.6, -30.2]}}, "H2": {"fastest_at_400_°C": "H2 → 2 H", "log10 of a ceiling on the calculated channels' forward rate per second at 200, 300 and 400 °C": {"ωB97M-V": [-39.8, -31.6, -25.8], "PBE0-D3(BJ)": [-38.0, -30.1, -24.5], "r²SCAN-D4": [-39.4, -31.3, -25.6], "ωB97M(2)": [-39.8, -31.6, -25.8], "CCSD(T)": [-40.2, -31.9, -26.1]}}}}, "simulated_growth": {"about": "Simulated every 25 °C. Growth is the metal's atoms a nm² in the last cycle, and counts from 0.15. It's unlimited, as in chemical vapour deposition, if it's over 30 or if a dose of the precursor by itself still deposits over a quarter as much after 200 to 1,900 s of it, on the shared steps, which lack any traps or routes that this cycle's add. That deposit may then still be changing, by tenfold or more. What one reactant deposits otherwise is named at about that share, and etching is a net loss of the metal. Such rates assume an endless supply of gas. Self-limited growth needn't be saturated, since the cycle may clear the residues that stop a reactant by itself. A window is where growth is self-limited, the metal's share of the deposit is within 9 at.% of the film's, the precursor doesn't go on depositing with its residues, and no foreign solid is named. One is named only if it's favoured at the end of every dose (in unlimited growth, of the precursor's), among the elements and the incomplete set of compounds, nearly all binary, that were calculated. The face also has to hold over one atom a nm² of each of its foreign elements, even if only in whole ligands, so a solid may be favoured within a window too. Of several, the one that gains most for each of its atoms is named, though another may be more stable. Wherever growth passed those tests as self-limited, up to five cycles were also run with the precursor's dose 100 times as long, and likewise with that of any co-reactant with Al or Zn. The precursor's part of a deposit is its metal, and that co-reactant's is all the rest. Unless that part was then under 4.5 atoms a nm², or under 7.5 times the usual growth, whole runs followed with the dose 10 and 100 times as long, and one that swings gives its mean. A rise from one length to the next is steep if each usual dose's length adds over 0.15 atoms a nm², and over a quarter of the usual growth. Growth doesn't count as self-limited where that part passes 45 atoms a nm² (80 for the precursor on a metal, with a co-reactant of Si or B, or with one of Al or Zn where the precursor alone deposits under 0.15) with or after a steep rise, even if it then levels off. Where the hundredfold dose gave under 45, but over 13.5 and over 22.5 times the usual growth, a dose 1,000 times as long was run too, which counts only if its own rise is steep. All those runs start from the clean face, which a longer dose can poison sooner, so a rise can be missed. The amounts are given up to 400 °C, and not for the further runs. All four functionals put every checked deposition from a halide, a carbonyl or RuO4 too far uphill, by about half of its enthalpy's mean size, so a lack of growth, or etching, may be false even where they agree.", "doubt": "The precursor's carbon has no sink in the model's main runs, so any that stays shuts the face, and limits the growth by assumption. A lack of deposition by the precursor alone, or a window's upper end, is therefore no sign that it's stable. In the other limit, if its carbon can also become graphite with no barrier, which may be too easy, the precursor alone first goes on depositing at 325 °C in rev-vdW-DF2. Only bare C atoms and chains become graphite, so any other fragments can jam the face, and delay that by over 100 K. RuO3 leaves as fast as its vapour pressure in the model allows at 625 to 650 °C in r²SCAN+rVV10. That rate is an upper bound, and the pressure can be several powers of ten off, so any etching, onset or end of growth there is unsure. Near or below the simulated amounts of O*, DFT's layers rebuild the face or react, so their saturation is unsure, and a real face may go on reacting. Whether rev-vdW-DF2 has a window rests on which adsorbates are assumed to crowd each other.", "rev-vdW-DF2": {"outcomes": {"50 °C": "no growth of Ru", "75 to 100 °C": "no growth of Ru, with solid C favoured", "125 to 150 °C": "no growth of Ru", "175 to 625 °C": "self-limited growth", "650 °C": "etching"}, "°C": [100, 150, 200, 250, 300, 350, 400], "Ru in a cycle": [0, 0.13, 2.1, 2.9, 3.1, 3.1, 3.3], "Ru from the precursor alone, with no sink for its carbon": [0, 0, 0, 0, 0, 0, 0], "Ru from the precursor alone, if its residues can form solids, and its carbon graphite, with no barrier": [0, 0, 0, 0, 0.026, 4.5, 6.3], "earlier_cycles_that_did_grow_where_the_last_doesn't,_if_ten_or_more": {"50 °C": 14, "75 °C": 16, "100 °C": 14}, "C left in broken ligands by its first dose": [12, 17, 17, 18, 18, 18, 18], "at_150_°C_where_the_cycles_give_no_growth": {"left_on_each_nm2": {"O*": 4.5, "CCHCHC*": 4.2, "H*": 2.1, "C*": 0.12}, "most_limiting_step": "CCHCHC* → 2 CHC*, in the dose and purge of O2. Its barrier on the bare face is 1.47 eV. Made ten times faster both ways, it raises the growth a few cycles later from 0.13 to 1.2, the most of 36 tried that pile up no residue. Over the last 20 of 200 more cycles the mean growth is 1.2 with that haste, and 0.13 without."}}, "r²SCAN+rVV10": {"outcomes": {"50 to 150 °C": "no growth of Ru, with solid C favoured", "175 to 650 °C": "self-limited growth"}, "°C": [100, 150, 200, 250, 300, 350, 400], "Ru in a cycle": [0, 0, 1.6, 2.8, 3.0, 3.0, 3.0], "Ru from the precursor alone, with no sink for its carbon": [0, 0, 0, 0, 0, 0, 0], "Ru from the precursor alone, if its residues can form solids, and its carbon graphite, with no barrier": [0, 0, 0, 0, 0, 0.3, 4.6], "still_changing_in_the_last_cycle": "75 to 100 °C", "earlier_cycles_that_did_grow_where_the_last_doesn't,_if_ten_or_more": {"75 °C": 40, "100 °C": 36, "125 °C": 17}, "C left in broken ligands by its first dose": [10, 16, 17, 17, 18, 18, 18], "at_150_°C_where_the_cycles_give_no_growth": {"left_on_each_nm2": {"H*": 5.8, "CCHCHC*": 4.5, "O*": 4.0}}}, "optB88-vdW": {"outcomes": {"50 to 100 °C": "no growth of Ru", "125 °C": "no growth of Ru, with solid C favoured", "150 °C": "no growth of Ru", "175 to 600 °C": "self-limited growth", "625 °C": "no growth of Ru", "650 °C": "etching"}, "°C": [100, 150, 200, 250, 300, 350, 400], "Ru in a cycle": [0, 0, 1.2, 2.9, 3.1, 3.2, 3.4], "Ru from the precursor alone, with no sink for its carbon": [0, 0, 0, 0, 0, 0, 0], "Ru from the precursor alone, if its residues can form solids, and its carbon graphite, with no barrier": [0, 0, 0, 0, 0.01, 4.5, 5.7], "C left in broken ligands by its first dose": [12, 17, 17, 18, 18, 18, 18], "at_150_°C_where_the_cycles_give_no_growth": {"left_on_each_nm2": {"CCHCHC*": 4.5, "O*": 4.4, "H*": 0.26}, "most_limiting_step": "The face is still slowly filling with C, of which the doses remove less than they bring."}}, "RPBE": {"outcomes": {"50 to 150 °C": "no growth of Ru", "175 to 375 °C": "self-limited growth", "400 °C": "no growth of Ru", "425 to 650 °C": "etching"}, "°C": [100, 150, 200, 250, 300, 350, 400], "Ru in a cycle": [0, 0.015, 0.69, 0.96, 0.53, 0.29, -0.0057], "Ru from the precursor alone, with no sink for its carbon": [0, 0, 0, 0, 0, 0, 0], "Ru from the precursor alone, if its residues can form solids, and its carbon graphite, with no barrier": [0.018, 0.014, 0.012, 0.012, 0.013, 0.011, 0.011], "earlier_cycles_that_did_grow_where_the_last_doesn't,_if_ten_or_more": {"100 °C": 11, "125 °C": 11, "150 °C": 12}, "C left in broken ligands by its first dose": [6.4, 6.3, 7.6, 7.2, 4.8, 3.4, 3.2], "at_150_°C_where_the_cycles_give_no_growth": {"left_on_each_nm2": {"O*": 5.3, "CCHCHC*": 4.4}, "most_limiting_step": "CCHCHC* → 2 CHC*, in the dose and purge of O2. Its barrier on the bare face is 1.53 eV. Made ten times faster both ways, it raises the growth a few cycles later from 0.015 to 0.083, the most of 36 tried that pile up no residue. Over the last 20 of 200 more cycles the mean growth is 0.18 with that haste, and 0.015 without."}}, "rev-vdW-DF2, if every adsorbate crowds every other": {"50 to 100 °C": "no growth of Ru, with solid RuO2 favoured", "125 to 375 °C": "no growth of Ru, with solid C favoured", "400 to 450 °C": "self-limited growth, with solid C favoured", "475 to 625 °C": "self-limited growth", "650 °C": "etching"}}, "one_simulated_cycle": {"about": "Cycle 3 of rev-vdW-DF2's simulation at 300 °C, on each nm². Only the largest amounts are given.", "doses": [{"dose": "Ru(C2H5)Cp(CO)2", "gases_given_off_less_taken_up": {"H2(g)": 7.2, "CO(g)": 6.2, "Ru(C2H5)Cp(CO)2(g)": -3.1, "C2H4(g)": 1.9}, "left_after_its_purge": {"CCHCHC*": 4.4, "O*": 2.9}}, {"dose": "O2", "gases_given_off_less_taken_up": {"O2(g)": -25, "CO2(g)": 18, "H2O(g)": 4.4}, "left_after_its_purge": {"O*": 13}}, {"dose": "H2", "gases_given_off_less_taken_up": {"H2(g)": -10, "H2O(g)": 10}, "left_after_its_purge": {"O*": 2.9}}]}, "simulated_window_up_to_400_°C": {"rev-vdW-DF2": "175 to 400 °C", "r²SCAN+rVV10": "175 to 400 °C", "optB88-vdW": "175 to 400 °C", "RPBE": "175 to 375 °C", "agreement": "All have one, and share 175 to 375 °C.", "rev-vdW-DF2, if every adsorbate crowds every other": "none", "what the precursor's own deposition leaves of each window if its carbon can also become graphite with no barrier": {"rev-vdW-DF2": "175 to 300 °C", "r²SCAN+rVV10": "175 to 350 °C", "optB88-vdW": "175 to 300 °C", "RPBE": "175 to 375 °C"}, "caveat": "Within rev-vdW-DF2's window, a long dose of the precursor by itself favours solid C. It might go on decomposing on that solid, which the model can't show, so a real window may end far lower.", "solids_within_a_cycle": "At 300 °C rev-vdW-DF2 favours solid C after Ru(C2H5)Cp(CO)2, by 0.73 eV an atom; and RuO2 after O2, by 0.68 eV an atom. The model keeps such atoms on top, for another dose to remove, so a real film may be less pure, or that solid."}}